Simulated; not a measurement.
{"formula": "Cs4Hg3Cl10", "space_group": "I4/mmm", "property": "Bader charges", "method": {"name": "r²SCAN+rVV10, with Bader's analysis of the density", "program": "our DFT code", "known_error": "In our tests on over 100 crystals, our DFT code's and VASP's mean charges of an element differed by 0.01 e in the median, and by about 0.3 e at most, in perchlorates, where our DFT code's match a calculation with all the electrons."}, "notes": ["Sites are numbered by element in the order of the structure's list, and are given only where an element's atoms differ by 0.05 e or more.", "A Bader charge is not an oxidation state: in a salt it's usually smaller, and in an alloy it also counts how the atoms share the space.", "Our own script averages the atoms' charges, and gives any maximum of the density on a bond between two like atoms of a non-metal or metalloid to those atoms.", "The values leave out spin–orbit coupling."], "caution": "The crystal's structure or ground state is in some doubt; see the notes after the results.", "structure": {"cell": {"a": 5.302, "c": 37.643}, "sites": [["Cs", "4e", 0, 0, 0.3012], ["Cs", "4e", 0, 0, 0.4322], ["Hg", "2a", 0, 0, 0], ["Hg", "4e", 0, 0, 0.1412], ["Cl", "4c", 0, 0.5, 0], ["Cl", "4e", 0, 0, 0.07], ["Cl", "4e", 0, 0, 0.2101], ["Cl", "8g", 0, 0.5, 0.1368]], "relaxed_in": "r²SCAN+rVV10", "starting_structure": "a calculated one from the Alexandria database"}, "values": {"mean_charges_e": {"Cs": 0.88, "Hg": 0.95, "Cl": -0.64}, "charges_of_unlike_sites_e": {"Cl1": -0.62, "Cl2": -0.62, "Cl3": -0.69, "Cl4": -0.63}, "mean_basin_volumes_Å3": {"Cs": 37.9, "Hg": 19.0, "Cl": 31.0}}, "ground_state": {"method": "r²SCAN+rVV10", "program": "our DFT code", "energy_above_hull_meV_per_atom": 1, "magnetic_order": "none"}, "notes_on_the_results": {"notes": ["The remaining notes are on the crystal's structure and ground state.", "In r²SCAN+rVV10, a gap as narrow as this crystal's is often half the real one, or less."]}, "run_times": {"this_property": ["Our DFT code, r²SCAN+rVV10 single point with Bader charges (17 atoms, 81 k-points): 55 s on 4 vCPUs (Intel Xeon)."]}}